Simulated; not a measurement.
{"formula": "Y4Si3", "space_group": "I-43d", "property": "optical response and colour of a metal", "method": {"name": "r²SCAN", "program": "dft", "known_error": "In our tests on 21 metals, its reflectance near 633 nm missed the measured one by 4 percentage points in the median, but by 19 to 28 in copper, TiN and AuAl₂, and in an earlier test by 38 in VN."}, "notes": ["The spectrum is that of independent particles, without local fields or spin–orbit coupling. The free electrons' damping isn't calculated, but taken as 0.1 eV. The transitions between bands are smeared by 0.1 eV, and their lifetimes, which would smooth peaks and dips, are left out.", "A reflectance is a flat surface's at normal incidence, and the colour is that of its mirror reflection in daylight. They and ε are means over polarisations. The film is free-standing and has that mean ε, and the sunlight is AM1.5G. The sphere is far smaller than the wavelength, and a value for a range is a mean over photon energy. The dip is the lowest clear local minimum from 390 to 750 nm, and its place is only rough."], "caution": "Some of these results are doubtful; see the notes after them.", "structure": {"cell": {"a": 8.795}, "sites": [["Y", "16c", 0.0658, 0.0658, 0.0658], ["Si", "12a", 0.375, 0, 0.25]], "relaxed_in": "r²SCAN", "starting_structure": "a calculated one, made by putting other elements into a structure from the Materials Project or the Crystallography Open Database and relaxing it with the learned potential PET-OMat"}, "values": {"unscreened_plasma_energy_of_free_electrons_eV": null, "lowest_plasmon_eV": null, "interband_onset_eV": null, "reflectance_percent": {"450 nm": 37, "550 nm": 47, "633 nm": 48, "650 nm": 49}, "permittivity_at_633_nm": {"ε1": 2.4, "ε2": 17}, "dip_in_reflectance": {"wavelength_nm": 430, "reflectance_percent": 35}, "interband_ε2": {"0.5 eV": 16, "0.75 eV": 22, "1 eV": 29, "1.25 eV": 36, "1.5 eV": 23, "2 eV": 16, "3 eV": 10, "5 eV": 7.7}, "colour_CIELAB": {"L*": 74, "a*": 0, "b*": 9, "C*": 9}, "sunlight_absorbed_by_an_opaque_piece_percent": 50, "daylight_through_a_10_nm_film_percent": 32, "absorption_of_a_small_sphere_in_water_um2_per_um3": {"400 to 700 nm": 17, "700 to 1350 nm": 5.0}, "mean_interband_ε2_from_800_to_2500_nm": 27}, "ground_state": {"method": "r²SCAN", "program": "dft", "energy_above_hull_meV_per_atom": 6, "magnetic_order": "none"}, "notes_on_the_results": {"notes": ["In this method it is a semimetal, whose few free carriers depend on how the Fermi level is smeared. Their plasma energy comes out about 0.8 eV, which is too rough to count as a value, and the plasmon gets none either.", "Up to 8 eV, the mean ε₂ of the transitions between bands has local peaks of 37 at 1.2 eV and 13 at 3.5 eV. It is already over 1 at 0.3 eV, the lowest energy that is looked at, so no onset is given.", "The absorption of a small sphere of it in water has no strong, clear peak between 0.5 and 5 eV, but rises to 57 μm² per μm³ by 5 eV. The sphere's plasmon needs ε₁ near −3.5 and a small ε₂."]}, "run_times": {"this_property": ["r²SCAN single point with independent-particle optics (14 atoms, 6×6×6 k-mesh, 135 empty bands): 12 min on 4 vCPUs (AMD EPYC)."]}}